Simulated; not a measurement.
{"material": "amorphous SiO₂/largely crystalline HfO₂ with an oxide layer of 50% Mg and 50% Zr", "family": "dipole layers between amorphous silica and largely crystalline hafnia", "design": {"dopant": "Zr", "codopant": "Mg", "share": 50}, "added_cations_1e14_per_cm2": {"Mg": 3.63, "Zr": 3.63}, "method": "Learned potentials made this structure. NEP89 quenched the two films, and PET-MAD relaxed them, and then, with every mass set to 25 u, melted the middle of the stack at 5000 K, held it at 3200 K for 4.5 ps, cooled it to 1400 K in 9 ps and then to 100 K, and relaxed it. r²SCAN at 500 eV (PAW, Γ point, dipole correction) then relaxed it for up to 12 steps, towards 0.12 eV/Å. Atoms tagged 0 stayed where the potentials put them, and those tagged 2 moved as one body. The undoped stacks' and crystalline oxides' values were calculated beforehand in the DFT code, with the same PAW files. A threshold shift is the vacuum step of a blank, which is the same stack with a layer of HfO₂, less this stack's.", "check_against_measurements": "This method missed its check: for six elements, differences between mean shifts were 0.32 V off, where 0.25 was allowed and predicting no change gives 0.44. That supports a large change's direction, and not its size. The other quantities are unchecked. No measured shift was compared for Zr.", "limits": "There is no silicon channel, gate metal or fixed charge, and the layer was put at the interface by hand. The potentials have no explicit long-range electrostatics. PET-MAD's energies favour large dipoles more than r²SCAN's do, so it probably exaggerates differences between layers. The slab's free faces can set its gap. The melt's height is fixed by an assumed volume for each oxide, which the added thickness mostly repeats.", "note": "This is one small glass. Its step scatters from glass to glass by 0.6 to 1.2 V, depending on the layer, so only the mean of many is a prediction. A state's shares are as the DFT code divides it among the atoms, and another division would give other shares.", "zero_of_the_shifts": "The blank only adds HfO₂ to HfO₂, which should shift nothing, yet its vacuum step lies 0.26 ± 0.05 V from that of the stack with no layer, for an unknown cause. So the zero of these shifts is unsure by about that much, and those from the blank were mostly more negative than the measured ones. This layer's mean shift is negative from the blank and positive from the stack with no layer, so the calculation doesn't show which way it moves a threshold.", "threshold_shift_of_all_cells_V": {"mean": -0.186, "standard_error": 0.068, "cells": 127, "mean_from_the_stack_with_no_layer": 0.075}, "r2SCAN": {"vacuum_step_hafnia_less_silica_eV": -0.513, "slab_gap_eV": 4.114, "highest_filled_state_shares": {"Si": 0.01, "O": 0.94, "Hf": 0.04, "Zr": 0.0, "Mg": 0.0}, "lowest_empty_state_shares": {"Si": 0.0, "O": 0.36, "Hf": 0.17, "Zr": 0.47, "Mg": 0.0}, "threshold_shift_V": -0.735, "largest_force_left_eV_per_angstrom": 0.087, "dopants": {"Mg": {"effective_coordination_number": 4.22, "oxygen_bond_angstrom": 2.028, "share_of_its_oxygens_on_Si": 0.53, "share_of_its_oxygens_on_Hf": 0.6}, "Zr": {"effective_coordination_number": 5.53, "oxygen_bond_angstrom": 2.097, "share_of_its_oxygens_on_Si": 0.17, "share_of_its_oxygens_on_Hf": 0.78}}, "Si_O_Si_bridges": 40, "oxygens_on_one_Si": 15, "O_O_bonds": 0}, "structure_from_the_learned_potentials": {"cell_angstrom": [10.5, 10.5, 29.0], "elements": "Si O O O O O O Si O Si O O Si O Si Si O O O O O O O Si O Si Si Si O Si O O Si O Si O O O Si Si O O O O O O Si Si O O O O O O Si Si O O O O O Si Si O O O O Si O Si O Si Hf O O Hf O O Hf Hf Hf O O Hf O O Hf O O O O O O Hf Hf O O Hf O O O O O O O O Hf O O Hf O O Hf Hf O O Hf O O O O O O Hf O Hf O O O Hf O O O Hf Hf Hf Hf O O O O O Hf Hf Zr O Mg Mg Mg O Mg O O Zr O Zr O O O O O O O Zr", "tags": "11101010101011101001100101010110001111101001011000011100110100110100000121111222111222112121221211121112111222122122121122212111121221212121222211111111111111111111", "positions_angstrom": [[8.424, 4.045, 12.078], [4.088, 0.468, 11.593], [10.221, 3.987, 11.665], [4.388, 4.452, 6.322], [5.895, 9.113, 14.894], [7.135, 4.186, 6.255], [1.924, 2.166, 11.938], [8.097, 5.47, 6.631], [9.913, 1.336, 11.561], [2.338, 1.19, 6.066], [6.285, 1.067, 10.077], [5.652, 2.505, 7.699], [5.451, 7.518, 9.89], [6.813, 6.64, 10.181], [0.477, 5.568, 12.081], [0.326, 8.301, 8.691], [0.751, 9.312, 12.057], [5.387, 7.601, 8.3], [7.51, 8.94, 7.233], [8.749, 9.149, 12.353], [4.054, 6.813, 10.308], [2.685, 3.723, 8.034], [7.8, 0.941, 7.824], [0.492, 2.431, 11.193], [9.202, 10.196, 5.678], [4.386, 3.304, 13.686], [0.176, 9.542, 6.009], [2.511, 7.076, 10.732], [9.549, 5.746, 5.93], [3.466, 1.976, 11.406], [0.599, 5.466, 13.659], [5.148, 8.707, 6.038], [6.307, 1.23, 8.471], [0.181, 9.492, 7.623], [5.59, 0.003, 11.13], [7.964, 2.655, 12.67], [9.726, 8.617, 9.851], [2.628, 7.658, 12.244], [7.306, 5.283, 9.387], [5.132, 10.328, 6.294], [8.403, 5.217, 13.164], [1.743, 5.409, 6.094], [5.978, 4.854, 8.536], [1.724, 5.639, 11.023], [0.517, 6.892, 7.901], [3.469, 2.061, 9.792], [5.571, 8.075, 16.046], [0.481, 6.482, 6.327], [0.49, 7.967, 5.541], [2.345, 2.781, 5.609], [3.814, 0.568, 5.749], [5.588, 8.981, 10.589], [1.717, 8.056, 9.672], [10.075, 6.872, 11.705], [2.765, 4.144, 6.464], [6.256, 7.944, 6.969], [7.813, 4.322, 10.593], [6.011, 6.553, 15.529], [8.501, 5.274, 8.206], [4.439, 3.095, 12.047], [6.557, 0.323, 5.631], [7.849, 10.387, 6.562], [1.87, 8.778, 13.135], [2.954, 9.714, 13.831], [1.267, 0.123, 5.437], [0.881, 2.555, 9.626], [5.297, 0.058, 7.92], [2.272, 2.344, 8.78], [1.971, 1.234, 7.65], [5.749, 4.013, 7.145], [7.004, 6.656, 6.35], [9.941, 8.495, 11.484], [10.01, 2.205, 23.128], [3.966, 8.065, 16.445], [7.238, 5.652, 17.806], [0.628, 5.675, 19.387], [6.82, 0.453, 19.768], [3.612, 3.954, 23.555], [2.169, 7.452, 22.033], [4.76, 5.702, 23.121], [3.322, 3.948, 18.445], [9.526, 9.037, 17.254], [3.947, 3.529, 16.535], [10.008, 5.704, 23.136], [6.01, 5.703, 21.536], [6.052, 0.452, 23.502], [0.364, 2.123, 19.342], [9.931, 4.002, 19.53], [8.86, 7.455, 23.563], [1.895, 7.485, 19.916], [8.863, 0.461, 23.563], [1.866, 0.456, 19.874], [8.861, 3.953, 23.558], [4.759, 9.2, 23.126], [3.03, 0.475, 18.203], [0.759, 9.198, 21.551], [9.917, 7.378, 19.231], [8.495, 3.934, 18.021], [2.148, 5.722, 18.048], [0.803, 3.956, 23.501], [7.32, 7.46, 19.831], [4.738, 7.363, 19.677], [7.34, 3.939, 19.877], [3.287, 9.201, 21.739], [4.231, 1.926, 18.792], [9.489, 2.246, 17.721], [5.848, 4.571, 16.284], [8.539, 2.205, 21.739], [0.803, 0.454, 23.501], [7.425, 7.454, 22.029], [2.917, 3.814, 14.126], [3.612, 7.452, 23.553], [10.01, 9.204, 23.138], [0.432, 9.21, 19.355], [8.538, 9.206, 21.752], [3.284, 5.703, 21.738], [8.357, 0.676, 12.731], [0.766, 2.203, 21.545], [1.833, 2.34, 17.816], [4.289, 1.805, 14.325], [0.758, 5.707, 21.549], [3.29, 2.201, 21.744], [6.053, 3.959, 23.501], [6.025, 2.335, 19.441], [3.612, 0.45, 23.557], [3.275, 7.483, 18.312], [6.57, 3.079, 17.594], [8.161, 4.25, 15.83], [1.863, 9.092, 17.843], [7.426, 0.455, 22.035], [6.558, 8.354, 17.415], [8.537, 5.706, 21.748], [6.052, 7.449, 23.497], [6.08, 9.07, 19.403], [7.423, 3.956, 22.029], [2.556, 2.452, 15.572], [4.758, 2.202, 23.134], [8.91, 7.141, 15.468], [6.012, 2.209, 21.551], [4.323, 9.57, 18.702], [0.802, 7.455, 23.511], [6.013, 9.198, 21.544], [2.174, 3.952, 22.028], [2.175, 0.451, 22.03], [8.574, 7.289, 17.632], [3.21, 0.61, 16.254], [2.337, 9.422, 15.732], [9.908, 1.639, 15.932], [4.783, 10.448, 14.012], [9.909, 0.359, 19.523], [7.458, 6.49, 14.248], [0.634, 0.127, 15.698], [8.794, 0.457, 14.628], [9.956, 4.959, 15.275], [0.498, 3.225, 15.429], [9.826, 9.231, 15.265], [4.654, 5.59, 17.774], [0.987, 8.284, 14.458], [6.396, 0.171, 12.517], [4.775, 4.072, 19.824], [5.6, 4.161, 14.324], [9.908, 5.505, 17.395], [1.91, 3.945, 19.931], [5.948, 5.734, 19.432]]}, "structure_after_r2SCAN": {"cell_angstrom": [10.5, 10.5, 29.0], "elements": "Si O O O O O O Si O Si O O Si O Si Si O O O O O O O Si O Si Si Si O Si O O Si O Si O O O Si Si O O O O O O Si Si O O O O O O Si Si O O O O O Si Si O O O O Si O Si O Si Hf O O Hf O O Hf Hf Hf O O Hf O O Hf O O O O O O Hf Hf O O Hf O O O O O O O O Hf O O Hf O O Hf Hf O O Hf O O O O O O Hf O Hf O O O Hf O O O Hf Hf Hf Hf O O O O O Hf Hf Zr O Mg Mg Mg O Mg O O Zr O Zr O O O O O O O Zr", "tags": "11101010101011101001100101010110001111101001011000011100110100110100000121111222111222112121221211121112111222122122121122212111121221212121222211111111111111111111", "positions_angstrom": [[8.479, 4.026, 12.072], [4.14, 0.434, 11.494], [10.267, 3.906, 11.607], [4.388, 4.452, 6.322], [6.235, 8.951, 14.6], [7.135, 4.186, 6.255], [1.982, 2.114, 11.901], [8.097, 5.47, 6.631], [9.995, 1.214, 11.52], [2.338, 1.19, 6.066], [6.341, 1.042, 10.064], [5.652, 2.505, 7.699], [5.484, 7.498, 9.884], [6.841, 6.618, 10.176], [0.561, 5.484, 11.898], [0.326, 8.301, 8.691], [0.784, 9.191, 12.074], [5.387, 7.601, 8.3], [7.51, 8.94, 7.233], [8.773, 8.95, 12.406], [4.091, 6.771, 10.25], [2.685, 3.723, 8.034], [7.8, 0.941, 7.824], [0.537, 2.359, 11.176], [9.202, 10.196, 5.678], [4.531, 3.308, 13.448], [0.176, 9.542, 6.009], [2.531, 6.989, 10.606], [9.549, 5.746, 5.93], [3.524, 1.936, 11.339], [0.806, 5.454, 13.452], [5.148, 8.707, 6.038], [6.307, 1.23, 8.471], [0.181, 9.492, 7.623], [5.645, -0.022, 11.114], [8.101, 2.6, 12.649], [9.743, 8.637, 9.855], [2.595, 7.448, 12.155], [7.317, 5.253, 9.394], [5.132, 10.328, 6.294], [8.54, 5.236, 13.117], [1.743, 5.409, 6.094], [5.978, 4.854, 8.536], [1.739, 5.537, 10.768], [0.517, 6.892, 7.901], [3.486, 1.996, 9.725], [5.905, 7.919, 15.775], [0.481, 6.482, 6.327], [0.49, 7.967, 5.541], [2.345, 2.781, 5.609], [3.814, 0.568, 5.749], [5.651, 8.944, 10.599], [1.742, 8.057, 9.626], [10.114, 6.766, 11.54], [2.765, 4.144, 6.464], [6.256, 7.944, 6.969], [7.832, 4.289, 10.594], [6.382, 6.436, 15.214], [8.501, 5.274, 8.206], [4.495, 3.143, 11.809], [6.557, 0.323, 5.631], [7.849, 10.387, 6.562], [1.99, 8.635, 13.053], [3.171, 9.531, 13.624], [1.267, 0.123, 5.437], [0.884, 2.536, 9.61], [5.297, 0.058, 7.92], [2.272, 2.344, 8.78], [1.971, 1.234, 7.65], [5.749, 4.013, 7.145], [7.004, 6.656, 6.35], [9.979, 8.397, 11.472], [10.378, 2.086, 22.817], [4.306, 7.936, 16.156], [7.584, 5.541, 17.521], [0.982, 5.554, 19.095], [7.158, 0.329, 19.454], [3.98, 3.834, 23.244], [2.538, 7.333, 21.722], [5.129, 5.583, 22.81], [3.683, 3.826, 18.133], [9.867, 8.983, 17.184], [4.297, 3.354, 16.249], [10.376, 5.585, 22.826], [6.378, 5.584, 21.225], [6.42, 0.333, 23.192], [0.72, 2.008, 19.068], [10.284, 3.896, 19.264], [9.228, 7.336, 23.253], [2.264, 7.373, 19.605], [9.232, 0.342, 23.252], [2.223, 0.34, 19.552], [9.229, 3.834, 23.248], [5.127, 9.08, 22.816], [3.383, 0.36, 17.888], [1.128, 9.078, 21.241], [10.275, 7.247, 19.029], [8.834, 3.815, 17.778], [2.492, 5.596, 17.746], [1.171, 3.836, 23.19], [7.682, 7.358, 19.488], [5.091, 7.239, 19.377], [7.682, 3.818, 19.582], [3.656, 9.082, 21.428], [4.568, 1.794, 18.513], [9.8, 2.114, 17.507], [6.211, 4.447, 15.959], [8.907, 2.086, 21.428], [1.172, 0.335, 23.19], [7.793, 7.335, 21.719], [3.125, 3.868, 13.999], [3.98, 7.333, 23.243], [10.379, 9.084, 22.828], [0.766, 9.106, 19.067], [8.906, 9.087, 21.441], [3.652, 5.584, 21.427], [8.44, 0.611, 12.69], [1.135, 2.084, 21.235], [2.175, 2.212, 17.479], [4.329, 1.755, 13.938], [1.126, 5.588, 21.239], [3.659, 2.082, 21.434], [6.421, 3.84, 23.191], [6.362, 2.204, 19.135], [3.981, 0.331, 23.247], [3.621, 7.351, 18.022], [6.89, 2.962, 17.318], [8.486, 4.029, 15.613], [2.198, 8.975, 17.53], [7.794, 0.336, 21.724], [6.873, 8.239, 17.131], [8.905, 5.586, 21.438], [6.42, 7.33, 23.186], [6.401, 8.965, 19.106], [7.791, 3.836, 21.719], [2.775, 2.366, 15.322], [5.127, 2.083, 22.823], [9.182, 7.178, 15.307], [6.381, 2.09, 21.24], [4.65, 9.448, 18.41], [1.17, 7.336, 23.2], [6.381, 9.079, 21.234], [2.542, 3.833, 21.718], [2.543, 0.332, 21.72], [8.881, 7.187, 17.492], [3.635, 0.45, 15.919], [2.606, 9.294, 15.54], [10.135, 1.676, 15.668], [4.903, 10.382, 14.092], [10.266, 0.263, 19.319], [7.785, 6.95, 13.869], [0.941, 0.172, 15.486], [8.996, 0.404, 14.538], [10.161, 4.945, 15.052], [0.744, 3.222, 15.184], [10.104, 9.237, 15.22], [5.004, 5.464, 17.466], [1.209, 8.192, 14.443], [6.485, 0.152, 12.475], [5.119, 3.948, 19.526], [5.851, 3.998, 14.042], [10.208, 5.434, 17.157], [2.264, 3.806, 19.614], [6.281, 5.598, 19.128]]}, "run_times": ["melt and quench of 2 cells with the learned potential PET-MAD, 64 runs (164 atoms): 2,145 to 4,724 s each on 4 vCPUs (AMD EPYC, Intel Xeon).", "r²SCAN relaxation, 127 runs (164 atoms): 98 to 1,416 s each on 16 vCPUs (AMD EPYC, Intel Xeon).", "HSE06 single point, 4 runs (164 atoms): 370 to 740 s each on 16 vCPUs (AMD EPYC, Intel Xeon)."]}